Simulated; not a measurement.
{"formula": "CaV4O9", "space_group": "P4/n", "property": "pair of antisites", "of": {"defect": "Ca and V on each other's sites", "ends_as": "another defect, in which an exchanged atom lies far from the site that it was given", "charge": 0}, "method": {"name": "r²SCAN+U (U = 1 eV on V) supercell, relaxed in a fixed cell", "program": "dft", "known_error": "It wasn't checked against measurement; in seven tests a larger cell changed it by up to 0.34 eV, and may change it by more where the two atoms aren't neighbours or leave their sites."}, "notes": ["Two nearby atoms of unlike elements, from among Ca and V, were exchanged in an antiferromagnetic supercell of 112 atoms that repeats every 11.7 Å, and all atoms were relaxed in the fixed cell.", "Only the neutral defect was calculated, though in a crystal with a gap a charged one may cost less.", "The remaining notes are on the crystal's structure and ground state.", "r²SCAN+U can choose the wrong magnetic order, or give one to a crystal that really has none.", "A U can give moments to a compound with one d electron that really has none, as it does the metal SrVO₃, and VO₂, whose ions really pair."], "caution": "Some of these results are doubtful; see the notes after them.", "values": {"energy_to_exchange_two_nearby_atoms_eV": 3.27}, "structure": {"origin_choice": 2, "cell": {"a": 8.302, "c": 5.012}, "sites": [["Ca", "2c", 0.25, 0.25, 0.3363], ["V", "8g", 0.0366, 0.6589, 0.1304], ["O", "2a", 0.25, 0.75, 0], ["O", "8g", 0.0005, 0.3225, 0.5557], ["O", "8g", 0.0435, 0.1431, 0.0338]], "relaxed_in": "r²SCAN+U (U = 1 eV on V)", "starting_structure": "a measured one from the Crystallography Open Database"}, "ground_state": {"method": "r²SCAN+U", "program": "dft", "energy_above_hull_meV_per_atom": 8, "magnetic_order": "antiferromagnetic", "kind_of_order_is_decided_in_this_method": false}, "notes_on_the_results": {"notes": ["The cheapest pair is Ca–V (3.66 Å), whose exchange takes 3.27 eV.", "The exchanged Ca ends 0.8 Å from the site that it was given, so the energy is that of what the swap turns into, and not of a plain pair of antisites. The distances that shorten by 0.4 Å or more, to under 3.6 Å, are 2 O–V from 2.44 to 1.97 Å, 1 O–V from 3.45 to 1.99 Å, 1 V–V from 3.42 to 2.96 Å, 1 O–V from 3.46 to 2.28 Å, 1 Ca–O from 3.99 to 2.70 Å, 1 Ca–O from 3.45 to 2.74 Å and 18 more, which may include new bonds. Besides, 1 V, 1 Ca and 3 O move by 0.6 to 1.6 Å.", "The exchanged atoms' moments: V −1.5 μB, against −0.7 on its own site. Each is counted in a sphere whose size follows the atom's shortest bond, so part of a change can come from that. The crystal's gap in r²SCAN+U is 2.33 eV, and the swap leaves 2.0 empty states in it, about 1.3 eV above the valence band, and 1.0 empty states in it, about 2.0 eV above the valence band. Further empty levels lie down to about 0.3 eV under the conduction band, and its filled levels lie up to about 0.2 eV above the valence band.", "With a U, electrons can settle in several states. Those beside the swap weren't fully searched, and no start moved an electron between atoms, so a lower state may have been missed.", "A learned potential (PET-OMat) gave DFT its first guesses, and found no other low minimum by pushing the atoms around this pair, leaving aside any in which it goes back. Also relaxed: Ca–V (3.42 Å), 0.38 eV higher.", "The remaining notes are on the crystal's structure and ground state.", "Learned potentials relaxed some other structures of this formula and put them higher, and DFT didn't calculate them, so one may still be lower.", "The magnetic order is undecided, since the lowest states are too close to rank with confidence."]}, "run_times": {"this_property": ["The learned potential PET-OMat, relaxations of a supercell with an antisite pair (112 atoms, 2 defect positions): 4.9 min on 16 vCPUs (AMD EPYC).", "r²SCAN+U relaxation in a fixed cell, 4 runs (112 atoms, 9 k-points, spin-polarised): from 4.0 min (5 steps) to 16 min (10 steps) on 16 vCPUs (AMD EPYC), summing to 37 min.", "r²SCAN+U single point, 3 runs (112 atoms, spin-polarised): from 2.5 min (9 k-points) to 7.2 min (16 k-points) on 16 vCPUs, summing to 12 min.", "r²SCAN+U single point, 2 runs (56 atoms, spin-polarised): 31 s (18 k-points) and 76 s (32 k-points) on 4 vCPUs (Intel Xeon).", "Together these used 15 vCPU-hours.", "Its runs, timed or not, include those on the perfect crystal."]}}